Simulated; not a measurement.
{"material": "amorphous SiO₂/largely crystalline HfO₂ with an oxide layer of 50% Gd and 50% Ho", "family": "dipole layers between amorphous silica and largely crystalline hafnia", "design": {"dopant": "Ho", "codopant": "Gd", "share": 50}, "added_cations_1e14_per_cm2": {"Gd": 3.63, "Ho": 3.63}, "method": "Learned potentials made this structure. NEP89 quenched the two films, and PET-MAD relaxed them, and then, with every mass set to 25 u, melted the middle of the stack at 5000 K, held it at 3200 K for 4.5 ps, cooled it to 1400 K in 9 ps and then to 100 K, and relaxed it. r²SCAN in VASP at 420 eV (PAW, Γ point, dipole correction) then relaxed it for up to 12 steps, towards 0.12 eV/Å. Atoms tagged 0 stayed where the potentials put them, and those tagged 2 moved as one body. A threshold shift is the vacuum step of a blank, which is the same stack with a layer of HfO₂, less this stack's. The learned potential is poor for open 4f shells, so it melted Y in place of Gd, and only the DFT relaxation tells the two apart. There Gd is trivalent, with its 4f electrons held in the core, so their levels are left out of the gap. The learned potential is poor for open 4f shells, so it melted Y in place of Ho, and only the DFT relaxation tells the two apart. There Ho is trivalent, with its 4f electrons held in the core, so their levels are left out of the gap. Our DFT code has no PAW file of Eu, Gd or Yb with 4f in the core, so VASP calculated these cells. The undoped ones are our DFT code's.", "check_against_measurements": "This method missed its check: for six elements, differences between mean shifts were 0.32 V off, where 0.25 was allowed and predicting no change gives 0.44. That supports a large change's direction, and not its size. The other quantities are unchecked. Measured with Gd alone, in other stacks: about −0.35 V from a cap of unknown dose, though +0.11 V without the gate's silicon overlayer (Caraveo-Frescas et al., Applied Physics Letters, 2012). No measured shift was compared for Ho.", "limits": "There is no silicon channel, gate metal or fixed charge, and the layer was put at the interface by hand. The potentials have no explicit long-range electrostatics. PET-MAD's energies favour large dipoles more than r²SCAN's do, so it probably exaggerates differences between layers. The slab's free faces can set its gap. The melt's height is fixed by an assumed volume for each oxide, which the added thickness mostly repeats.", "note": "This is one small glass. Its step scatters from glass to glass by 0.6 to 1.2 V, depending on the layer, so only the mean of many is a prediction. A state's shares are of its weight inside VASP's PAW spheres, and another division would give other shares.", "caution": "Some of these results are doubtful; see the notes after them.", "zero_of_the_shifts": "The blank only adds HfO₂ to HfO₂, which should shift nothing, yet its vacuum step lies 0.26 ± 0.05 V from that of the stack with no layer, for an unknown cause. So the zero of these shifts is unsure by about that much, and those from the blank were mostly more negative than the measured ones.", "threshold_shift_of_all_cells_V": {"mean": -0.358, "standard_error": 0.07, "cells": 127, "mean_from_the_stack_with_no_layer": -0.099}, "r2SCAN": {"vacuum_step_hafnia_less_silica_eV": -1.252, "slab_gap_eV": 4.234, "highest_filled_state_shares": {"O": 0.94, "Si": 0.0, "Hf": 0.0, "Gd": 0.02, "Ho": 0.03}, "lowest_empty_state_shares": {"O": 0.14, "Si": 0.0, "Hf": 0.85, "Gd": 0.0, "Ho": 0.0}, "threshold_shift_V": -0.571, "largest_force_left_eV_per_angstrom": 0.687, "dopants": {"Gd": {"effective_coordination_number": 4.91, "oxygen_bond_angstrom": 2.238, "share_of_its_oxygens_on_Si": 0.53, "share_of_its_oxygens_on_Hf": 0.47}, "Ho": {"effective_coordination_number": 5.22, "oxygen_bond_angstrom": 2.263, "share_of_its_oxygens_on_Si": 0.44, "share_of_its_oxygens_on_Hf": 0.56}}, "Si_O_Si_bridges": 42, "oxygens_on_one_Si": 13, "O_O_bonds": 0}, "structure_from_the_learned_potentials": {"cell_angstrom": [10.5, 10.5, 29.0], "elements": "O O Si O O O O O O Si Si Si Si O O Si O Si O O O Si Si O O Si O O Si O O O O Si O Si Si O O Si O O O O O O O O Si O O O Si O O O O Si Si Si Si O Si Si O O O O O Si O O Hf O O Hf O Hf Hf O O O Hf Hf O O Hf O Hf O Hf O O O Hf O Hf O O O O O Hf O O O O O O O O O O O O O O O O Hf O O Hf Hf O O O Hf O O Hf Hf O O O Hf O O Hf Hf O Hf Hf Hf O Gd Gd Ho O Ho O Gd O Ho Gd O Ho O O O O O O O", "tags": "11001001010010001110111011101010100111100110100101100101011000010011101021212121212121112222221211111221222211121111211111121122221122221221212211111111111111111111", "positions_angstrom": [[6.804, 1.848, 16.539], [4.59, 8.555, 9.868], [0.344, 5.976, 6.141], [9.718, 9.804, 5.329], [5.02, 2.149, 10.165], [4.152, 6.838, 7.828], [7.251, 0.693, 5.214], [7.963, 5.194, 12.038], [0.529, 8.757, 7.448], [6.129, 1.094, 10.665], [0.458, 9.596, 8.82], [3.5, 6.407, 6.401], [2.872, 5.259, 11.426], [6.832, 5.11, 6.691], [0.654, 3.058, 7.872], [5.507, 4.121, 6.559], [6.866, 0.06, 9.661], [9.676, 9.203, 11.453], [8.021, 5.572, 9.13], [6.113, 8.684, 7.833], [1.297, 2.333, 10.443], [4.942, 3.707, 9.664], [7.238, 5.59, 10.594], [4.323, 5.068, 5.944], [9.691, 0.322, 11.717], [1.951, 8.294, 11.06], [3.869, 5.348, 12.694], [5.189, 3.599, 8.067], [0.361, 2.082, 9.138], [5.562, 2.706, 5.687], [6.158, 4.39, 10.409], [8.28, 10.356, 7.417], [5.15, 0.119, 11.542], [6.818, 10.139, 8.1], [4.544, 0.043, 5.297], [0.973, 2.982, 11.936], [8.662, 5.355, 16.212], [3.149, 9.128, 11.821], [9.707, 9.166, 9.79], [5.759, 1.071, 5.851], [3.595, 9.379, 7.448], [2.424, 6.754, 10.946], [7.376, 1.853, 11.425], [9.48, 6.137, 7.07], [1.482, 4.52, 11.867], [8.721, 3.647, 7.421], [3.735, 7.748, 5.439], [1.768, 9.045, 9.641], [0.486, 8.895, 5.814], [9.337, 2.072, 9.718], [6.568, 6.981, 10.957], [1.92, 6.02, 6.618], [4.563, 8.34, 8.252], [5.676, 4.078, 14.236], [1.916, 9.595, 5.369], [3.565, 4.423, 10.19], [0.292, 7.362, 5.244], [4.768, 8.999, 11.411], [4.449, 5.204, 14.241], [8.717, 0.44, 5.945], [3.476, 9.358, 5.819], [0.119, 4.393, 5.662], [10.071, 3.192, 6.656], [9.013, 1.699, 11.273], [9.642, 1.796, 5.944], [0.574, 0.648, 8.444], [8.552, 8.531, 12.321], [9.809, 2.885, 12.123], [4.999, 6.644, 14.732], [8.234, 5.179, 7.558], [5.394, 8.454, 12.776], [5.866, 0.78, 7.447], [6.652, 5.945, 22.26], [8.323, 7.938, 17.958], [4.903, 7.058, 21.969], [6.516, 7.398, 17.134], [6.651, 4.572, 23.732], [4.953, 4.546, 19.561], [1.404, 3.281, 23.36], [6.645, 5.778, 20.181], [3.154, 4.572, 23.731], [6.666, 0.382, 20.136], [8.403, 8.531, 23.356], [3.173, 1.852, 18.518], [1.406, 9.786, 21.773], [1.507, 0.474, 18.235], [8.207, 4.628, 19.614], [8.639, 2.823, 18.775], [3.152, 5.945, 22.257], [3.152, 9.822, 23.732], [10.153, 0.698, 22.256], [10.153, 4.574, 23.733], [3.153, 2.131, 23.786], [6.653, 7.381, 23.785], [1.433, 9.561, 19.662], [1.404, 4.536, 21.776], [10.24, 7.75, 17.377], [10.137, 5.395, 20.011], [3.186, 5.865, 20.082], [4.873, 3.085, 18.006], [4.497, 8.251, 17.1], [8.401, 4.536, 21.777], [8.403, 3.281, 23.359], [10.206, 8.502, 19.418], [10.153, 2.133, 23.784], [3.152, 7.381, 23.782], [4.903, 1.81, 21.969], [10.153, 7.384, 23.784], [7.908, 5.256, 17.68], [3.3, 4.502, 15.187], [6.36, 8.486, 19.157], [8.401, 9.786, 21.772], [10.208, 1.383, 16.391], [10.234, 0.48, 20.129], [4.833, 0.601, 18.245], [3.115, 0.5, 20.171], [8.402, 7.06, 21.968], [1.666, 8.38, 17.675], [5.039, 5.967, 18.061], [6.67, 1.808, 18.504], [3.241, 8.469, 19.71], [6.541, 3.31, 19.871], [10.089, 1.558, 18.364], [6.652, 0.695, 22.259], [0.967, 3.124, 18.39], [3.155, 3.347, 19.851], [10.152, 9.824, 23.725], [1.404, 8.531, 23.356], [4.902, 9.783, 21.775], [1.404, 1.813, 21.969], [8.239, 9.348, 19.542], [1.529, 4.632, 19.63], [4.904, 4.534, 21.774], [6.654, 2.131, 23.785], [6.654, 9.822, 23.731], [4.903, 8.529, 23.358], [2.018, 5.501, 17.812], [8.403, 1.812, 21.968], [3.152, 0.695, 22.26], [3.312, 7.066, 18.218], [1.402, 7.061, 21.967], [4.883, 9.708, 19.679], [10.152, 5.946, 22.26], [4.904, 3.28, 23.358], [10.036, 9.133, 16.041], [3.191, 0.614, 13.049], [7.168, 7.134, 13.079], [7.817, 3.404, 13.614], [8.33, 0.272, 18.156], [1.435, 3.981, 16.246], [0.619, 8.557, 11.924], [1.329, 10.39, 16.095], [4.72, 0.793, 14.476], [4.864, 2.542, 15.721], [4.668, 8.957, 14.966], [2.712, 2.113, 16.518], [8.2, 0.265, 15.69], [1.73, 2.185, 13.093], [10.201, 5.92, 16.517], [8.981, 4.068, 15.32], [8.104, 1.407, 13.987], [7.695, 6.461, 15.5], [6.704, 8.945, 15.825], [2.583, 9.703, 14.542]]}, "structure_after_r2SCAN": {"cell_angstrom": [10.5, 10.5, 29.0], "elements": "O O Si O O O O O O Si Si Si Si O O Si O Si O O O Si Si O O Si O O Si O O O O Si O Si Si O O Si O O O O O O O O Si O O O Si O O O O Si Si Si Si O Si Si O O O O O Si O O Hf O O Hf O Hf Hf O O O Hf Hf O O Hf O Hf O Hf O O O Hf O Hf O O O O O Hf O O O O O O O O O O O O O O O O Hf O O Hf Hf O O O Hf O O Hf Hf O O O Hf O O Hf Hf O Hf Hf Hf O Gd Gd Ho O Ho O Gd O Ho Gd O Ho O O O O O O O", "tags": "11001001010010001110111011101010100111100110100101100101011000010011101021212121212121112222221211111221222211121111211111121122221122221221212211111111111111111111", "positions_angstrom": [[6.918, 1.995, 15.822], [4.598, 8.497, 9.839], [0.344, 5.976, 6.141], [9.718, 9.804, 5.329], [5.008, 2.222, 10.198], [4.152, 6.838, 7.828], [7.251, 0.693, 5.214], [8.025, 5.345, 11.946], [0.529, 8.757, 7.448], [6.185, 1.166, 10.588], [0.458, 9.596, 8.82], [3.5, 6.407, 6.401], [2.947, 5.416, 11.306], [6.832, 5.11, 6.691], [0.654, 3.058, 7.872], [5.507, 4.121, 6.559], [6.911, 0.086, 9.634], [9.83, 9.316, 11.463], [8.047, 5.601, 9.101], [6.113, 8.684, 7.833], [1.402, 2.396, 10.453], [4.969, 3.764, 9.653], [7.257, 5.696, 10.523], [4.323, 5.068, 5.944], [10.102, 0.389, 11.725], [1.989, 8.333, 10.982], [3.992, 5.753, 12.502], [5.189, 3.599, 8.067], [0.347, 2.078, 9.194], [5.562, 2.706, 5.687], [6.149, 4.511, 10.403], [8.28, 10.356, 7.417], [5.176, 0.131, 11.363], [6.818, 10.139, 8.1], [4.544, 0.043, 5.297], [1.024, 3.166, 11.888], [8.779, 5.475, 15.754], [3.18, 9.169, 11.714], [9.731, 9.176, 9.818], [5.759, 1.071, 5.851], [3.595, 9.379, 7.448], [2.433, 6.822, 10.696], [7.378, 1.975, 11.298], [9.48, 6.137, 7.07], [1.597, 4.682, 11.836], [8.721, 3.647, 7.421], [3.735, 7.748, 5.439], [1.797, 9.144, 9.613], [0.486, 8.895, 5.814], [9.409, 2.01, 9.932], [6.655, 7.129, 10.822], [1.92, 6.02, 6.618], [4.563, 8.34, 8.252], [5.78, 4.378, 13.937], [1.916, 9.595, 5.369], [3.591, 4.48, 10.139], [0.292, 7.362, 5.244], [4.784, 9.034, 11.322], [4.544, 5.493, 14.039], [8.717, 0.44, 5.945], [3.476, 9.358, 5.819], [0.119, 4.393, 5.662], [10.071, 3.192, 6.656], [9.067, 1.691, 11.624], [9.642, 1.796, 5.944], [0.574, 0.648, 8.444], [8.635, 8.824, 12.34], [9.905, 3.136, 12.069], [5.065, 6.867, 14.743], [8.234, 5.179, 7.558], [5.41, 8.542, 12.692], [5.866, 0.78, 7.447], [6.714, 6.052, 21.578], [8.435, 8.055, 17.367], [4.966, 7.165, 21.287], [6.597, 7.482, 16.657], [6.713, 4.678, 23.05], [5.027, 4.642, 18.935], [1.467, 3.388, 22.678], [6.706, 5.85, 19.525], [3.216, 4.679, 23.049], [6.706, 0.514, 19.432], [8.466, 8.638, 22.674], [3.253, 1.96, 17.911], [1.468, 9.893, 21.092], [1.542, 0.639, 17.627], [8.27, 4.698, 19.018], [8.677, 2.949, 18.116], [3.214, 6.052, 21.576], [3.215, 9.928, 23.05], [10.215, 0.805, 21.574], [10.215, 4.681, 23.051], [3.216, 2.238, 23.105], [6.716, 7.488, 23.103], [1.536, 9.689, 19.02], [1.467, 4.642, 21.095], [10.332, 7.916, 16.792], [10.193, 5.504, 19.367], [3.235, 5.977, 19.436], [4.972, 3.19, 17.407], [4.681, 8.576, 16.927], [8.464, 4.643, 21.096], [8.466, 3.388, 22.678], [10.317, 8.645, 18.784], [10.216, 2.24, 23.102], [3.214, 7.487, 23.101], [4.966, 1.916, 21.288], [10.216, 7.491, 23.102], [7.918, 5.39, 17.147], [3.385, 4.658, 14.831], [6.54, 8.56, 18.687], [8.464, 9.892, 21.09], [10.166, 1.57, 15.775], [10.241, 0.59, 19.47], [4.904, 0.728, 17.52], [3.22, 0.598, 19.486], [8.465, 7.167, 21.287], [1.781, 8.523, 17.043], [5.078, 6.102, 17.486], [6.757, 1.928, 17.838], [3.271, 8.572, 19.158], [6.607, 3.39, 19.239], [10.12, 1.692, 17.742], [6.715, 0.802, 21.578], [0.966, 3.26, 17.752], [3.206, 3.475, 19.181], [10.215, 9.931, 23.044], [1.466, 8.638, 22.674], [4.965, 9.89, 21.093], [1.467, 1.919, 21.288], [8.35, 9.498, 18.914], [1.572, 4.746, 18.958], [4.966, 4.64, 21.093], [6.716, 2.238, 23.104], [6.716, 9.929, 23.049], [4.966, 8.636, 22.677], [2.068, 5.629, 17.198], [8.465, 1.919, 21.287], [3.215, 0.802, 21.579], [3.352, 7.164, 17.678], [1.465, 7.168, 21.286], [4.961, 9.751, 18.907], [10.214, 6.053, 21.579], [4.966, 3.387, 22.676], [10.061, 9.282, 15.443], [3.233, 0.918, 12.516], [7.24, 7.369, 12.961], [7.825, 3.643, 13.3], [8.387, 0.396, 17.473], [1.459, 4.038, 15.627], [0.684, 8.5, 11.91], [1.303, 10.654, 15.465], [4.801, 1.057, 13.97], [4.886, 2.765, 15.214], [4.692, 9.323, 14.727], [2.762, 2.244, 15.956], [8.304, 0.342, 15.064], [1.751, 2.473, 13.167], [10.284, 6.072, 16.038], [9.13, 4.175, 14.894], [8.473, 1.549, 13.278], [7.828, 6.557, 15.016], [6.85, 9.057, 15.318], [2.695, 10.021, 14.06]]}, "notes_on_the_results": {"known_limit": "Where our DFT code holds a lanthanide's 4f shell in the core, it uses pslibrary's PAW files with an added f projector. That projector was set by agreement with VASP, so a repeat in VASP isn't wholly independent. "}, "run_times": ["melt and quench of 2 cells with the learned potential PET-MAD, 64 runs (164 atoms): 2,110 to 5,670 s each on 4 vCPUs (AMD EPYC, Intel Xeon).", "r²SCAN relaxation in VASP, 128 runs (164 atoms): 1,532 to 10,243 s each on 16 vCPUs (AMD EPYC, Intel Xeon).", "HSE06 single point in VASP, 4 runs (164 atoms): 1,679 to 2,540 s each on 16 vCPUs (AMD EPYC, Intel Xeon)."]}